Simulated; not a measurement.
{"formula": "Nb3Sn", "space_group": "Pm-3n", "property": "relaxed structure and ground state", "method": {"name": "optB88-vdW", "program": "VASP 6.6.1", "in_general": "The crystal is relaxed with density functional theory in VASP, a plane-wave PAW code, using optB88-vdW, a nonlocal van der Waals functional, with spin. DFT starts from a learned potential's guess (PET-MAD or PET-OMat) where that lies near the starting structure, and from the starting structure too where the guess goes far. A few collinear magnetic orders are tried wherever a moment survives, and the relaxation keeps the starting symmetry unless such an order lowers it. All this is at 0 K, for perfectly ordered crystals, without zero-point energy, spin–orbit coupling or a Hubbard U. VASP gives the energies, forces and stresses, and our own optimiser moves the atoms and the cell, with the stress corrected for the finite cutoff."}, "structure": {"cell": {"a": 5.312}, "sites": [["Nb", "6c", 0.25, 0, 0.5], ["Sn", "2a", 0, 0, 0]], "relaxed_in": "optB88-vdW", "starting_structure": "a measured one from the Crystallography Open Database", "before_relaxation": {"space_group": "Pm-3n", "cell": {"a": 5.289}, "sites": [["Nb", "6c", 0.25, 0, 0.5], ["Sn", "2a", 0, 0, 0]]}}, "values": {"volume_Å3_per_atom": 18.73, "density_g_per_cm3": 8.81, "formation_energy_eV_per_atom": -0.14, "band_gap_eV": 0.0, "magnetic_order": "none"}, "measured": ["Measured at an unlisted temperature: a = 5.289 Å (Transactions of the Metallurgical Society of AIME 230, 1494, 1964; COD 1523423). The relaxed volume is 1.3% larger."], "notes_on_the_results": {"notes": ["Relaxed Nb₃Sn: space group Pm-3n, 8 atoms in the primitive cell, 18.73 Å³ per atom, 8.81 g/cm³", "Neighbours: Nb has 10 Nb (2 at 2.66 and 8 at 3.25 Å) and 4 Sn at 2.97 Å. Sn has 12 Nb at 2.97 Å [icosahedron].", "Formation energy: −0.140 eV per atom, from bcc Nb (space group Im-3m) and grey Sn (space group Fd-3m).", "Magnetism: no moments. No lower state came from starting with parallel or opposed spins.", "Band gap (optB88-vdW): none, so it is a metal. The density of states at the Fermi level, averaged over about 0.1 eV, is 1.94 per eV per atom."]}, "run_times": {"this_calculation": ["The learned potential PET-MAD, first guess at the structure, which DFT may not use (8 atoms): 15 s on 4 vCPUs (AMD EPYC).", "VASP, optB88-vdW single point, 6 runs (8 atoms): from 39 s (256 k-points, light settings) to 2.4 min (256 k-points, spin-polarised, light settings) on 16 vCPUs, summing to 8.7 min.", "VASP, optB88-vdW single point, 3 runs (16 atoms, 128 k-points, spin-polarised, light settings): 3.4 to 4.5 min each on 32 vCPUs, summing to 12 min.", "The learned potential PET-OMat, finite-difference Hessian to precondition DFT's relaxation (8 atoms): 7 s on 4 vCPUs (Intel Xeon).", "VASP, optB88-vdW relaxation (8 atoms, 128 k-points, 3 steps): 2.7 min on 16 vCPUs (Intel Xeon).", "VASP, optB88-vdW single point with band energies (8 atoms, 500 k-points, bands at 48 k-points): 3.8 min on 16 vCPUs (Intel Xeon).", "Together these used 10 vCPU-hours."]}}